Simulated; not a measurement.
{"series": "Core levels after adsorption of BF3 on α-cristobalite SiO₂(101)", "what_changes": "how the surface is ended", "about": "These values are gathered from the members' own records, and the series may have further members that aren't given here. A pair of members is compared in the methods that have both. The methods disagree on it if two put it in opposite orders, each by more than any stated margin, and it's otherwise too close to tell if one is within that margin. Signs are counted likewise. A percentage is null where the mean size is within the margin. Agreement between methods doesn't show that they're right.", "quantities": [{"quantity": "B 1s binding energy from the clean face's vacuum level, in eV", "methods_and_checks": ["Plane-wave PAW DFT in VASP 6.6.1, as the difference of total energies with and without a core hole, corrected on a surface for the hole's periodic images. Each functional takes the same structure, which r²SCAN+rVV10 in our DFT code relaxed, mostly from a learned potential's proposal. Each element's binding energies are tied to one measured line, so the functionals' agreement on their size shows little, and it's their changes between members that test them. The runs have a frozen core, and on our test molecules r²SCAN's 2p shifts of Al, Si, P and S were on average 6 to 7% larger than all-electron PySCF's, by up to 0.6 eV, and some metals' were off by as large a share or more. A small shift whose initial- and final-state parts nearly cancel can be off by a larger one. A member with unlike atoms of an element gives the sort that its note names. Unless the quantity names an element, that atom can be of another element from one member to the next, as the one that binds comes first. Outside metals each face has its own zero, its vacuum level, so a change of binding energy between faces includes that of their potentials, and spectra wouldn't show it as it stands. Members can differ in their site and coverage, and their own records have the known errors."], "members": [{"member": "α-cristobalite SiO₂(101) with 4.9 single silanols per nm²", "note": "1s of B in BF3, bonded to 3 F, and to O of the surface; its sort is unchecked against measurements", "r²SCAN": 200.7, "HSE06": 200.63, "PBEsol": 200.53}, {"member": "α-cristobalite SiO₂(101) with 2.4 OSiMe₃ and 2.4 OH per nm²", "note": "1s of B in BF3, bonded to 3 F, and to O of the surface; its sort is unchecked against measurements", "r²SCAN": 200.01, "HSE06": 199.93, "PBEsol": 199.82}], "agreement": {"margin": 0.1, "all methods": {"on_each_member's_sign": {"agree": 2, "disagree": 0}, "on_each_pair's_order": {"agree": 1, "disagree": 0}}, "HSE06 against r²SCAN": {"on_each_member's_sign": {"agree": 2, "disagree": 0}, "on_each_pair's_order": {"agree": 1, "disagree": 0}, "mean_difference": -0.075, "mean_absolute_difference_as_percent_of_the_mean_size": 0.0, "mean_absolute_difference_in_changes_between_members_as_percent_of_their_mean_size": 1.4}, "PBEsol against r²SCAN": {"on_each_member's_sign": {"agree": 2, "disagree": 0}, "on_each_pair's_order": {"agree": 1, "disagree": 0}, "mean_difference": -0.18, "mean_absolute_difference_as_percent_of_the_mean_size": 0.1, "mean_absolute_difference_in_changes_between_members_as_percent_of_their_mean_size": 2.9}}}, {"quantity": "shift from free BF3's B bonded to 3 F, in eV", "methods_and_checks": ["Plane-wave PAW DFT in VASP 6.6.1, as the difference of total energies with and without a core hole, corrected on a surface for the hole's periodic images. Each functional takes the same structure, which r²SCAN+rVV10 in our DFT code relaxed, mostly from a learned potential's proposal. Each element's binding energies are tied to one measured line, so the functionals' agreement on their size shows little, and it's their changes between members that test them. The runs have a frozen core, and on our test molecules r²SCAN's 2p shifts of Al, Si, P and S were on average 6 to 7% larger than all-electron PySCF's, by up to 0.6 eV, and some metals' were off by as large a share or more. A small shift whose initial- and final-state parts nearly cancel can be off by a larger one. A member with unlike atoms of an element gives the sort that its note names. Unless the quantity names an element, that atom can be of another element from one member to the next, as the one that binds comes first. Outside metals each face has its own zero, its vacuum level, so a change of binding energy between faces includes that of their potentials, and spectra wouldn't show it as it stands. Members can differ in their site and coverage, and their own records have the known errors."], "members": [{"member": "α-cristobalite SiO₂(101) with 4.9 single silanols per nm²", "note": "1s of B in BF3, bonded to 3 F, and to O of the surface; counted from free BF3's B bonded to 3 F; its sort is unchecked against measurements", "r²SCAN": -2.21, "HSE06": -2.23, "PBEsol": -2.22}, {"member": "α-cristobalite SiO₂(101) with 2.4 OSiMe₃ and 2.4 OH per nm²", "note": "1s of B in BF3, bonded to 3 F, and to O of the surface; counted from free BF3's B bonded to 3 F; its sort is unchecked against measurements", "r²SCAN": -2.9, "HSE06": -2.93, "PBEsol": -2.93}], "agreement": {"margin": 0.1, "all methods": {"on_each_member's_sign": {"agree": 2, "disagree": 0}, "on_each_pair's_order": {"agree": 1, "disagree": 0}}, "HSE06 against r²SCAN": {"on_each_member's_sign": {"agree": 2, "disagree": 0}, "on_each_pair's_order": {"agree": 1, "disagree": 0}, "mean_difference": -0.025, "mean_absolute_difference_as_percent_of_the_mean_size": 1.0, "mean_absolute_difference_in_changes_between_members_as_percent_of_their_mean_size": 1.4}, "PBEsol against r²SCAN": {"on_each_member's_sign": {"agree": 2, "disagree": 0}, "on_each_pair's_order": {"agree": 1, "disagree": 0}, "mean_difference": -0.02, "mean_absolute_difference_as_percent_of_the_mean_size": 0.8, "mean_absolute_difference_in_changes_between_members_as_percent_of_their_mean_size": 2.9}}}, {"quantity": "F 1s binding energy from the clean face's vacuum level, in eV", "methods_and_checks": ["Plane-wave PAW DFT in VASP 6.6.1, as the difference of total energies with and without a core hole, corrected on a surface for the hole's periodic images. Each functional takes the same structure, which r²SCAN+rVV10 in our DFT code relaxed, mostly from a learned potential's proposal. Each element's binding energies are tied to one measured line, so the functionals' agreement on their size shows little, and it's their changes between members that test them. The runs have a frozen core, and on our test molecules r²SCAN's 2p shifts of Al, Si, P and S were on average 6 to 7% larger than all-electron PySCF's, by up to 0.6 eV, and some metals' were off by as large a share or more. A small shift whose initial- and final-state parts nearly cancel can be off by a larger one. A member with unlike atoms of an element gives the sort that its note names. Unless the quantity names an element, that atom can be of another element from one member to the next, as the one that binds comes first. Outside metals each face has its own zero, its vacuum level, so a change of binding energy between faces includes that of their potentials, and spectra wouldn't show it as it stands. Members can differ in their site and coverage, and their own records have the known errors."], "members": [{"member": "α-cristobalite SiO₂(101) with 4.9 single silanols per nm²", "note": "1s of F in BF3, bonded to B; the mean of 1 at 692.20 and 2 at 692.33 in r²SCAN; its sort is unchecked against measurements", "r²SCAN": 692.29, "HSE06": 692.26, "PBEsol": 692.23}, {"member": "α-cristobalite SiO₂(101) with 2.4 OSiMe₃ and 2.4 OH per nm²", "note": "1s of F in BF3, bonded to B; its sort is unchecked against measurements", "r²SCAN": 691.59, "HSE06": 691.55, "PBEsol": 691.53}], "agreement": {"margin": 0.1, "all methods": {"on_each_member's_sign": {"agree": 2, "disagree": 0}, "on_each_pair's_order": {"agree": 1, "disagree": 0}}, "HSE06 against r²SCAN": {"on_each_member's_sign": {"agree": 2, "disagree": 0}, "on_each_pair's_order": {"agree": 1, "disagree": 0}, "mean_difference": -0.035, "mean_absolute_difference_as_percent_of_the_mean_size": 0.0, "mean_absolute_difference_in_changes_between_members_as_percent_of_their_mean_size": 1.4}, "PBEsol against r²SCAN": {"on_each_member's_sign": {"agree": 2, "disagree": 0}, "on_each_pair's_order": {"agree": 1, "disagree": 0}, "mean_difference": -0.06, "mean_absolute_difference_as_percent_of_the_mean_size": 0.0, "mean_absolute_difference_in_changes_between_members_as_percent_of_their_mean_size": 0.0}}}, {"quantity": "shift from free BF3's F bonded to B, in eV", "methods_and_checks": ["Plane-wave PAW DFT in VASP 6.6.1, as the difference of total energies with and without a core hole, corrected on a surface for the hole's periodic images. Each functional takes the same structure, which r²SCAN+rVV10 in our DFT code relaxed, mostly from a learned potential's proposal. Each element's binding energies are tied to one measured line, so the functionals' agreement on their size shows little, and it's their changes between members that test them. The runs have a frozen core, and on our test molecules r²SCAN's 2p shifts of Al, Si, P and S were on average 6 to 7% larger than all-electron PySCF's, by up to 0.6 eV, and some metals' were off by as large a share or more. A small shift whose initial- and final-state parts nearly cancel can be off by a larger one. A member with unlike atoms of an element gives the sort that its note names. Unless the quantity names an element, that atom can be of another element from one member to the next, as the one that binds comes first. Outside metals each face has its own zero, its vacuum level, so a change of binding energy between faces includes that of their potentials, and spectra wouldn't show it as it stands. Members can differ in their site and coverage, and their own records have the known errors."], "members": [{"member": "α-cristobalite SiO₂(101) with 4.9 single silanols per nm²", "note": "1s of F in BF3, bonded to B; the mean of 1 at -2.61 and 2 at -2.48 in r²SCAN; counted from free BF3's F bonded to B; its sort is unchecked against measurements", "r²SCAN": -2.52, "HSE06": -2.56, "PBEsol": -2.55}, {"member": "α-cristobalite SiO₂(101) with 2.4 OSiMe₃ and 2.4 OH per nm²", "note": "1s of F in BF3, bonded to B; counted from free BF3's F bonded to B; its sort is unchecked against measurements", "r²SCAN": -3.21, "HSE06": -3.26, "PBEsol": -3.25}], "agreement": {"margin": 0.1, "all methods": {"on_each_member's_sign": {"agree": 2, "disagree": 0}, "on_each_pair's_order": {"agree": 1, "disagree": 0}}, "HSE06 against r²SCAN": {"on_each_member's_sign": {"agree": 2, "disagree": 0}, "on_each_pair's_order": {"agree": 1, "disagree": 0}, "mean_difference": -0.045, "mean_absolute_difference_as_percent_of_the_mean_size": 1.6, "mean_absolute_difference_in_changes_between_members_as_percent_of_their_mean_size": 1.4}, "PBEsol against r²SCAN": {"on_each_member's_sign": {"agree": 2, "disagree": 0}, "on_each_pair's_order": {"agree": 1, "disagree": 0}, "mean_difference": -0.035, "mean_absolute_difference_as_percent_of_the_mean_size": 1.2, "mean_absolute_difference_in_changes_between_members_as_percent_of_their_mean_size": 1.4}}}, {"quantity": "shift from the substrate's own line, of a surface atom that the species has changed, in eV", "methods_and_checks": ["Plane-wave PAW DFT in VASP 6.6.1, as the difference of total energies with and without a core hole, corrected on a surface for the hole's periodic images. Each functional takes the same structure, which r²SCAN+rVV10 in our DFT code relaxed, mostly from a learned potential's proposal. Each element's binding energies are tied to one measured line, so the functionals' agreement on their size shows little, and it's their changes between members that test them. The runs have a frozen core, and on our test molecules r²SCAN's 2p shifts of Al, Si, P and S were on average 6 to 7% larger than all-electron PySCF's, by up to 0.6 eV, and some metals' were off by as large a share or more. A small shift whose initial- and final-state parts nearly cancel can be off by a larger one. A member with unlike atoms of an element gives the sort that its note names. Unless the quantity names an element, that atom can be of another element from one member to the next, as the one that binds comes first. Outside metals each face has its own zero, its vacuum level, so a change of binding energy between faces includes that of their potentials, and spectra wouldn't show it as it stands. Members can differ in their site and coverage, and their own records have the known errors."], "members": [{"member": "α-cristobalite SiO₂(101) with 4.9 single silanols per nm²", "note": "1s of surface O bonded to H and Si, and to B of the species; its sort is unchecked against measurements", "r²SCAN": 2.25, "HSE06": 2.29, "PBEsol": 2.18}, {"member": "α-cristobalite SiO₂(101) with 2.4 OSiMe₃ and 2.4 OH per nm²", "note": "1s of surface O bonded to H and Si, and to B of the species; its sort is unchecked against measurements", "r²SCAN": 2.36, "HSE06": 2.4, "PBEsol": 2.29}], "agreement": {"margin": 0.1, "all methods": {"on_each_member's_sign": {"agree": 2, "disagree": 0}, "on_each_pair's_order": {"agree": 1, "disagree": 0}}, "HSE06 against r²SCAN": {"on_each_member's_sign": {"agree": 2, "disagree": 0}, "on_each_pair's_order": {"agree": 1, "disagree": 0}, "mean_difference": 0.04, "mean_absolute_difference_as_percent_of_the_mean_size": 1.7, "mean_absolute_difference_in_changes_between_members_as_percent_of_their_mean_size": 0.0}, "PBEsol against r²SCAN": {"on_each_member's_sign": {"agree": 2, "disagree": 0}, "on_each_pair's_order": {"agree": 1, "disagree": 0}, "mean_difference": -0.07, "mean_absolute_difference_as_percent_of_the_mean_size": 3.0, "mean_absolute_difference_in_changes_between_members_as_percent_of_their_mean_size": 0.0}}}]}